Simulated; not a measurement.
{"formula": "Pd6BiSe", "space_group": "R-3m", "property": "Bader charges", "method": {"name": "r²SCAN, with Bader's analysis of the density", "program": "our DFT code", "known_error": "In our tests on over 100 crystals, our DFT code's and VASP's mean charges of an element differed by 0.01 e in the median, and by about 0.3 e at most, in perchlorates, where our DFT code's match a calculation with all the electrons."}, "notes": ["Sites are numbered by element in the order of the structure's list, and are given only where an element's atoms differ by 0.05 e or more.", "A Bader charge is not an oxidation state: in a salt it's usually smaller, and in an alloy it also counts how the atoms share the space.", "Our own script averages the atoms' charges, and gives any maximum of the density on a bond between two like atoms of a non-metal or metalloid to those atoms.", "Electrons between the atoms, as in an electride, count as an atom's unless the density has a maximum there.", "The values leave out spin–orbit coupling."], "values": {"mean_charges_e": {"Pd": -0.09, "Bi": 0.64, "Se": -0.12}, "charges_of_unlike_sites_e": {"Pd1": 0.0, "Pd2": -0.13, "Pd3": -0.13}, "mean_basin_volumes_Å3": {"Pd": 16.1, "Bi": 19.1, "Se": 16.9}}, "structure": {"cell": {"a": 4.562, "c": 22.044}, "sites": [["Pd", "6c", 0, 0, 0.1325], ["Pd", "6c", 0, 0, 0.2565], ["Pd", "6c", 0, 0, 0.3838], ["Bi", "3a", 0, 0, 0], ["Se", "3b", 0, 0, 0.5]], "relaxed_in": "r²SCAN", "starting_structure": "a calculated one from the Alexandria database"}, "ground_state": {"method": "r²SCAN", "program": "our DFT code", "energy_above_hull_meV_per_atom": 94, "magnetic_order": "none"}, "run_times": {"this_property": ["Our DFT code, r²SCAN single point with Bader charges (8 atoms, 864 k-points): 34 s on 4 vCPUs (Intel Xeon)."]}}